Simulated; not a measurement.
{"formula": "K2NiPd3F12", "space_group": "P1", "property": "magnetic ground state among collinear orders", "method": {"name": "r²SCAN+U (U = 2.4 eV on Ni)", "program": "dft", "known_error": "On oxides and halides with a U in our tests, it told rightly whether a magnet has a net moment or is an antiferromagnet in 158 of 184, missed measured ordered moments by 0.3 μB on average, and gave an order to 10 of 11 that really have none. Its competing phases and elements may have used any of our builds. Put on one zero, their energies agreed within 0.13 meV per atom in nine of ten, but about one magnetic run in fifty ended in another state."}, "notes": ["The moments are spins alone, and a site's is that within a sphere whose radius is about 0.4 of its atom's shortest bond.", "A label such as Pd1 counts that element's sites, in the structure's order."], "caution": "Some of these results are doubtful; see the notes after them.", "structure": {"cell": {"a": 7.344, "b": 7.419, "c": 7.452, "alpha": 86.43, "beta": 60.62, "gamma": 61.1}, "sites": [["K", "1a", 0, 0, 0], ["K", "1a", 0.4574, 0.3357, 0.6618], ["Ni", "1a", 0.8701, 0.5316, 0.1922], ["Pd", "1a", 0.3701, 0.5319, 0.1923], ["Pd", "1a", 0.3736, 0.0292, 0.1902], ["Pd", "1a", 0.8703, 0.5302, 0.6895], ["F", "1a", 0.1195, 0.6119, 0.0882], ["F", "1a", 0.1281, 0.5994, 0.5296], ["F", "1a", 0.1316, 0.2263, 0.1164], ["F", "1a", 0.1429, 0.2151, 0.506], ["F", "1a", 0.2094, 0.8695, 0.262], ["F", "1a", 0.5337, 0.1928, 0.1108], ["F", "1a", 0.6006, 0.8459, 0.8747], ["F", "1a", 0.6214, 0.4521, 0.8533], ["F", "1a", 0.6262, 0.835, 0.252], ["F", "1a", 0.6437, 0.4277, 0.2734], ["F", "1a", 0.7519, 0.5966, 0.4971], ["F", "1a", 0.9865, 0.4545, 0.8852]], "relaxed_in": "r²SCAN+U (U = 2.4 eV on Ni)", "starting_structure": "a calculated one from the Alexandria database"}, "values": {"magnetic_order": "ferrimagnetic", "kind_of_order_is_decided_in_this_method": true, "net_moment_μB_per_formula_unit": 0.0, "site_moments_μB": {"Ni": 1.72, "Pd1": -1.36, "Pd3": 0.48, "Pd2": -0.51, "F2": -0.05, "F8": -0.05, "F6": -0.06, "F5": -0.07, "F10": -0.04, "F1": -0.04}}, "ground_state": {"method": "r²SCAN+U", "program": "dft", "energy_above_hull_meV_per_atom": 59}, "notes_on_the_results": {"notes": ["By their coarse meshes of k-points, the list's energies can be several meV off.", "The crystal's structure is within 0.1 Å of space group C2.", "The crystal's relaxation began in space group R-3m with 18 atoms in the primitive cell, and didn't keep that symmetry.", "Spins are opposed in all of the Ni–Pd1 pairs at 3.67 Å and in none of the Pd1–Pd2 pairs at 3.70 Å. The pairs that F bridges at over 140° are Ni–F–Pd at 3.71 to 3.77 Å (141 to 142°), half opposed; and Pd–F–Pd at 4.03 Å (142°), all opposed.", "This is the lowest state found from 22 collinear starts. The list's distances and energies, per magnetic atom, are from rougher runs with fewer k-points, on one structure from earlier in the search, far from the final one. With the two compared states relaxed and with the full k-points, this state lies 27 meV per magnetic atom below the state whose large Ni and Pd spins are parallel. The order that is lowest in the list ends 2.6 meV per magnetic atom above this one. The list leaves out further states, from +1.5 up. In the list, the states at −1.0, −0.7 and 0 are metals. The atoms that count as magnetic here are all of the Ni and 2/3 of the Pd.", "This order ends lower than in the list, after a relaxation that shifts atoms by up to 1.02 Å.", "A start with parallel spins that is relaxed from this order's structure ends 1.9 meV per magnetic atom above it. So the larger difference holds a change of structure, and isn't only a coupling of the spins.", "This order would keep the crystal's symmetry, but gains by a distortion that changes it, to which another order led.", "The crystal has moments on Pd, which has no U, and in our tests on such compounds the gap in r²SCAN+U was typically a third of HSE06's."]}}